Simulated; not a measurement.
{"formula": "Cs2NaBAs2", "space_group": "C2/m", "property": "electric field gradients and quadrupole couplings", "method": {"name": "r²SCAN+rVV10", "program": "dft", "known_error": "In our tests on 74 crystals, 83 quadrupole couplings of various elements lay typically 10% from the measured ones, and within 25% four times in five, though small ones can be far off."}, "notes": ["The gradients are for atoms at rest. Vzz is the tensor's principal value of largest size. A coupling is the size of eQVzz/h, for the isotope's tabulated quadrupole moment Q (Stone, IAEA, INDC(NDS)-0833, 2021). A site's number counts its element's sites in the structure's order.", "The remaining notes are on the crystal's structure and ground state.", "The gap in r²SCAN+rVV10 is typically 20 to 30% too narrow, by our tests."], "structure": {"cell": {"a": 12.957, "b": 5.433, "c": 12.958, "beta": 118.45}, "sites": [["Cs", "4i", 0.0887, 0, 0.4034], ["Cs", "4i", 0.3347, 0, 0.8232], ["Na", "4i", 0.3378, 0, 0.1245], ["B", "2a", 0, 0, 0], ["B", "2d", 0, 0.5, 0.5], ["As", "4i", 0.0903, 0, 0.9224], ["As", "4i", 0.357, 0, 0.3618]], "relaxed_in": "r²SCAN+rVV10", "starting_structure": "a calculated one from the Alexandria database"}, "values": {"sites": {"Cs1": {"Vzz_1e21_V_per_m2": 1.27, "asymmetry": 0.46, "isotope": "133Cs", "quadrupole_coupling_size_MHz": 0.105, "highest_NQR_line_MHz": 0.022}, "Cs2": {"Vzz_1e21_V_per_m2": 9.33, "asymmetry": 0.29, "isotope": "133Cs", "quadrupole_coupling_size_MHz": 0.774, "highest_NQR_line_MHz": 0.164}, "Na": {"Vzz_1e21_V_per_m2": 0.66, "asymmetry": 0.5, "isotope": "23Na", "quadrupole_coupling_size_MHz": 1.67, "highest_NQR_line_MHz": 0.871}, "B1": {"Vzz_1e21_V_per_m2": -2.7, "asymmetry": 0.06, "isotope": "11B", "quadrupole_coupling_size_MHz": 2.65, "highest_NQR_line_MHz": 1.33}, "B2": {"Vzz_1e21_V_per_m2": -2.6, "asymmetry": 0.13, "isotope": "11B", "quadrupole_coupling_size_MHz": 2.55, "highest_NQR_line_MHz": 1.28}, "As1": {"Vzz_1e21_V_per_m2": 1.56, "asymmetry": 0.18, "Vzz_axis": "along b", "isotope": "75As", "quadrupole_coupling_size_MHz": 11.7, "highest_NQR_line_MHz": 5.89}, "As2": {"Vzz_1e21_V_per_m2": 1.9, "asymmetry": 0.71, "Vzz_axis": "at 89° to its shortest bond (to B)", "isotope": "75As", "quadrupole_coupling_size_MHz": 14.3, "highest_NQR_line_MHz": 7.72}}}, "ground_state": {"method": "r²SCAN+rVV10", "program": "dft", "energy_above_hull_meV_per_atom": 17, "magnetic_order": "none"}, "notes_on_the_results": {"notes": ["By Löwdin's projections, As1's p orbital along the axis of Vzz holds 1.38 electrons, and the two across it 1.27 each on average; As2's p orbital along the axis of Vzz holds 1.34 electrons, and the two across it 1.23 each on average. These counts move charge from anions to cations, so they compare only between sites with like neighbours, and to about 0.03 electron. In our tests an imbalance of under 0.2 electron followed the gradient poorly."]}, "run_times": {"this_property": ["r²SCAN+rVV10 single point with electric field gradients (12 atoms, 120 k-points): 8 s on 16 vCPUs (AMD EPYC).", "r²SCAN+rVV10 single point (12 atoms, 120 k-points): 20 s on 16 vCPUs (Intel Xeon).", "Together these used 7.5 vCPU-minutes."]}}